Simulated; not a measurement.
{"formula": "LaNi12B6", "space_group": "Cmc2_1", "property": "sound speeds, the Debye temperature, and rough estimates of the thermal conductivity", "method": {"name": "Christoffel's equation for sound, starting from the crystal as relaxed in LDA", "program": "dft", "run_in": "LDA", "by_quantity": ["Debye temperature, longitudinal speed of sound, transverse speed of sound: LDA, from the elastic constants"], "in_general": "The elastic constants, from strained cells in the ground state's own method, give the speeds and the Debye temperature. Cahill's model gives the conductivity of a glass, and Slack's formula a rough one for the crystal, with no scattering calculated and the anharmonicity guessed from Poisson's ratio. In our test on 51 measured crystals, with r²SCAN's elastic constants, Slack's was typically off by a factor of 2.6, either way. The ground state's own program gives the stresses. Our own scripts fit the elastic constants to them, and apply the published formulas."}, "values": {"longitudinal_sound_speed_of_a_polycrystal_in_km/s": 6.72, "shear_sound_speed_of_a_polycrystal_in_km/s": 3.61, "Debye_mean_of_the_sound_speeds_in_km/s": 4.03, "highest_sound_speed_in_any_direction_in_km/s": 6.94, "lowest_sound_speed_in_any_direction_in_km/s": 3.18, "acoustic_impedance_of_a_polycrystal_in_MRayl": 54.7, "Debye_temperature_from_the_elastic_constants_in_K": 561, "least_lattice_thermal_conductivity_at_300_K_by_Cahill's_model_in_W/(m_K)": 1.36, "lattice_thermal_conductivity_at_300_K_by_Slack's_formula_in_W/(m_K)": null}, "structure": {"cell": {"a": 9.413, "b": 7.253, "c": 10.853}, "sites": [["La", "4a", 0, 0.1682, 0.0002], ["Ni", "4a", 0, 0.2219, 0.4006], ["Ni", "4a", 0, 0.4316, 0.5835], ["Ni", "8b", 0.1336, 0.0118, 0.2452], ["Ni", "8b", 0.1325, 0.3283, 0.7644], ["Ni", "8b", 0.1325, 0.341, 0.225], ["Ni", "8b", 0.1818, 0.1883, 0.5629], ["Ni", "8b", 0.1906, 0.4654, 0.4327], ["B", "4a", 0, 0.1648, 0.6665], ["B", "4a", 0, 0.4849, 0.3386], ["B", "8b", 0.2061, 0.1924, 0.3781], ["B", "8b", 0.214, 0.4624, 0.6144]], "relaxed_in": "LDA", "starting_structure": "a measured one from the Crystallography Open Database"}, "notes_on_the_results": {"notes": ["Sound, from the elastic constants by the DFT code's LDA: in a polycrystal 6.72 km/s lengthwise and 3.61 in shear, from a bulk modulus of 226 GPa, a shear modulus of 106 GPa and a density of 8.14 g/cm³. Its acoustic impedance is 54.7 MRayl.", "The three waves' speeds in km/s are 6.89, 3.79 and 3.18 along a; 6.94, 3.71 and 3.18 along b; 6.57, 3.79 and 3.71 along c. Over all directions they range from 3.18 to 6.94.", "Debye temperature: 561 K, from a mean speed of 4.03 km/s, which is over the single crystal's directions and weights the slowest waves most.", "Cahill's model gives 1.36 W/(m K) at 300 K for the conductivity that its lattice would have as a glass, which is roughly the least that it could have.", "In LDA it is a metal, whose electrons carry and scatter heat, so Slack's estimate is left out."]}, "run_times": {"this_calculation": ["LDA relaxation in a fixed cell for the elastic constants, 6 runs (38 atoms, 600 k-points, 6 steps): 20 to 71 min each on 16 vCPUs, summing to 4.3 h."]}}